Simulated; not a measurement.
{"material": "amorphous Si₆₈Ca₃₂ oxynitride with 23% N", "nominal_atomic_percent": {"Ca": 12.77, "N": 13.82, "O": 46.28, "Si": 27.13}, "how_its_cells_were_made": "The learned potential PET-MAD-S 1.6 cooled 6 melts of about 102 atoms (starting temperature 3700 to 4400 K) at 81 to 96 K/ps, with its pressure corrected to DFT's, to 45% of their starting temperature, and then to 300 K in a few ps. VASP, in r²SCAN+rVV10 without spin, then relaxed each glass's atoms and volume at 0 K. Springs kept the hot anions from pairing. So fast a quench leaves more disorder than a real glass has, and the composition may really crystallise or unmix.", "cell": "Number 2 of 6. One cell's values scatter about the glass's.", "atoms_in_the_cell": {"Ca": 13, "N": 14, "O": 48, "Si": 28}, "structure": {"method": "A learned potential's quench, last relaxed in r²SCAN+rVV10 by our DFT code.", "cubic_cell_side_angstrom": 10.983, "positions_angstrom": {"Ca": [[9.48, 6.16, 8.58], [6.71, 4.52, 3.47], [6.63, 3.54, 10.51], [10.95, 6.64, 2.17], [0.31, 2.27, 2.68], [2.55, 7.42, 7.65], [3.54, 6.06, 1.79], [7.51, 0.46, 8.92], [2.08, 9.4, 2.32], [10.54, 1.36, 10.21], [0.06, 2.5, 6.52], [5.86, 8.21, 8.43], [3.84, 3.68, 5.25]], "N": [[4.72, 6.04, 7.66], [10.05, 9.52, 4.66], [0.11, 4.56, 5.12], [9.2, 4.18, 6.97], [8.05, 7.07, 10.43], [10.04, 1.4, 4.52], [4.98, 5.99, 4.73], [8.89, 3.97, 9.77], [8.44, 10.02, 2.14], [5.16, 10.5, 7.38], [7.05, 2.78, 8.18], [0.52, 7.56, 9.27], [9.76, 9.46, 10.73], [5.89, 0.13, 1.94]], "O": [[7.6, 8.32, 4.44], [3.57, 0.05, 10.63], [10.78, 3.08, 0.7], [0.7, 8.54, 6.64], [4.1, 8.33, 5.89], [0.31, 7.12, 4.43], [3.25, 3.83, 7.97], [3.61, 10.82, 5.08], [2.62, 9.81, 7.31], [3.37, 0.81, 2.71], [0.43, 10.24, 8.76], [2.46, 6.25, 5.54], [5.03, 2.13, 6.59], [4.75, 2.2, 0.85], [0.82, 2.67, 8.57], [1.27, 0.01, 3.84], [8.47, 5.84, 4.74], [1.67, 9.42, 10.88], [0.56, 0.21, 6.3], [7.4, 1.85, 5.52], [6.87, 5.25, 1.34], [7.92, 9.18, 8.72], [4.13, 9.03, 0.94], [7.87, 1.67, 2.85], [2.59, 5.88, 9.28], [0.23, 5.14, 10.09], [9.41, 7.51, 6.36], [2.99, 1.31, 7.89], [0.01, 8.8, 2.04], [1.84, 5.29, 3.17], [3.25, 7.74, 3.38], [6.21, 8.45, 2.33], [9.48, 5.32, 1.04], [8.51, 7.27, 2.19], [9.39, 1.66, 8.26], [10.77, 0.4, 1.41], [5.13, 1.51, 9.3], [2.78, 2.48, 10.23], [2.25, 2.24, 4.74], [7.9, 1.11, 0.23], [5.15, 2.68, 3.38], [4.76, 4.68, 10.15], [1.75, 6.67, 0.69], [6.67, 9.42, 10.89], [3.79, 8.53, 9.36], [6.9, 6.87, 6.59], [6.25, 4.25, 5.95], [8.72, 3.59, 4.2]], "Si": [[8.08, 6.24, 0.91], [4.86, 1.47, 2.35], [8.51, 1.97, 4.32], [6.57, 2.76, 6.62], [7.77, 8.58, 2.84], [7.6, 0.52, 1.7], [1.03, 10.02, 7.28], [2.66, 0.81, 4.21], [0.29, 9.06, 9.94], [10.08, 4.26, 10.89], [8.18, 8.74, 10.25], [4.6, 1.06, 7.77], [1.3, 6.35, 10.17], [3.28, 9.44, 10.53], [9.43, 4.58, 5.37], [3.98, 5.08, 8.84], [4.05, 1.56, 10.53], [8.06, 7.2, 5.5], [1.18, 5.69, 4.59], [3.74, 7.13, 4.77], [10.61, 8.23, 5.44], [10.04, 9.94, 1.43], [8.71, 3.17, 8.27], [5.69, 9.54, 1.25], [2.37, 2.63, 8.65], [3.97, 9.91, 6.37], [10.81, 10.94, 4.78], [5.65, 5.78, 6.3]]}}, "density": {"method": "The volume that VASP's r²SCAN+rVV10 gave after the learned potential's quench.", "known_error": "It was 4% from the measured density (root mean square) in 45 oxide glasses and dense films.", "g_per_cm3": 2.85}, "thermal_conductivity": {"method": "Calculated by the harmonic theory of Allen and Feldman, in r²SCAN+rVV10 without spin, by our plane-wave PAW DFT code. That relaxed the cell's atoms again at its volume, to 0.003 eV/Å, and found its force constants by perturbation theory, at 500 eV and Γ. They were interpolated to 4×4×4 wavevectors, with the long-ranged forces of the Born charges. A mode's diffusivity sums its couplings to the others by the heat flux, and we gave that sum's delta function a Gaussian's standard deviation of 1.4 meV, which is four spacings of the lower half of the modes. The modes have Bose–Einstein statistics, and the structure is frozen at every temperature. Anharmonicity, the long free paths of sound waves, any electrons' heat and a film's interfaces are left out.", "known_error": "It usually reads low, and it failed its check on films. For about 55 bulk oxide glasses at room temperature, it gave a median 0.8 of the measured value, and 0.65 to 1.1 for eight in ten. About a quarter of those were measured as diffusivities, which we multiplied by our own heat capacities. For 19 oxide and nitride films the median was 0.8 too, but that range was 0.5 to 1.6, and it predicted the changes between one laboratory's films no better than assuming none. In–Zn and In–Ga–Zn oxides read 0.45 to 0.75, and no oxide of Hf or Zr could be checked. Other temperatures are nearly unchecked, and the cold values can be much lower still, as Si₃N₄'s was at 100 K.", "at_300_k_w_per_m_k": 0.939, "along_x_y_and_z_at_300_k_w_per_m_k": [1.01, 0.914, 0.892], "by_temperature_w_per_m_k": {"100 K": 0.457, "150 K": 0.645, "200 K": 0.776, "250 K": 0.87, "300 K": 0.939, "400 K": 1.03, "500 K": 1.09, "600 K": 1.13}}, "dielectric_response": {"method": "Perturbation theory in r²SCAN+rVV10 by our DFT code, on a shifted 2×2×2 mesh, with the ions' part from the harmonic modes at Γ. One soft mode can dominate that part in a cell.", "known_error": "These weren't themselves checked against measurements. In 356 oxide cells both constants were a median 2% above those of a method in VASP, whose static constant erred by about 25% against measured oxides. That one was 1.6 to 1.8 times too high for five of nine films with much La or Zr, and only 0.4 to 0.6 of the four highest measured constants, those of Nb₂O₅, SrTa₂O₆, LaLuO₃ and a bismuth borate.", "electronic_dielectric_constant": 2.93, "static_dielectric_constant": 8.88, "mean_born_charges_e": {"Ca": 2.4, "N": -2.16, "O": -1.86, "Si": 3.15}}, "run_times": ["r²SCAN+rVV10 relaxation, perturbation theory with a field and Allen–Feldman sums in our DFT code (103 atoms): 431 s on 16 vCPUs (AMD EPYC)."]}